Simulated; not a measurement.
{"formula": "VRh2Ir8", "space_group": "C2/m", "property": "orbital make-up of the electronic states", "method": {"name": "r²SCAN, with Löwdin's projections of the states", "program": "our DFT code", "known_error": "In our tests on 61 crystals, our DFT code and VASP agreed within 0.05 eV on a centre and 1 point on a share nine times in ten, but another choice of orbitals often changes a share by 10 to 60% of itself, and typically moves a centre by 0.1 eV, or by 0.3 for an early metal's d and 0.7 for a metal's p."}, "notes": ["Our DFT code projects the states on free atoms' orbitals, made orthogonal by Löwdin's method, and our own script averages over energy, so counts and shares are approximate.", "A shell's centre is the mean energy of the middle 80% of its filled states, over all its element's atoms, and its marks are the means around their 10% and 90% points. Its count includes its share of the bonds, so a formally empty shell has one too.", "Energies are from the Fermi level, and states are counted down to −12 eV, or −17 for V 3d. A shell may have gaps between its marks, so its centre is a mean and needn't be a level. Weight in a distant band can pull a mark far out, and the centre too.", "Densities of states are of both spins, and are converged to about 5%, except beside narrow peaks and in dips. Those at the Fermi level are averaged over about 0.1 eV, so beside a steep edge they take in its tail.", "The rest of the states lies in shells that aren't named, such as most elements' outer s, or in no orbital, as between the atoms. Most metals' empty p shells aren't projected on, so their neighbours' counts and shares take in part of that weight.", "These states are calculated without spin–orbit coupling, which would split Ir 5d."], "values": {"filled_shells": {"V 3d": {"electrons_per_atom": 3.8, "centre_eV": -2.57, "lower_mark_eV": -6.1, "upper_mark_eV": -0.5}, "Rh 4d": {"electrons_per_atom": 8.2, "centre_eV": -3.24, "lower_mark_eV": -6.2, "upper_mark_eV": -0.7}, "Ir 5d": {"electrons_per_atom": 7.8, "centre_eV": -3.8, "lower_mark_eV": -6.6, "upper_mark_eV": -0.9}}, "states_at_the_fermi_level_per_eV_per_atom": 0.9, "mean_states_per_eV_per_atom_in_ranges_from_the_fermi_level": {"−1.5 to 0 eV": 1.0, "−0.3 to 0 eV": 0.91, "0 to 0.3 eV": 0.85, "0 to 1.5 eV": 1.0}, "shares_at_the_fermi_level_percent": {"Ir 5d": 64, "Rh 4d": 22, "V 3d": 8, "the rest": 6}, "states_at_the_fermi_level_per_eV_per_atom_of_its_element": {"V 3d": 0.8, "Rh 4d": 1.09, "Ir 5d": 0.79}}, "structure": {"cell": {"a": 13.788, "b": 3.824, "c": 6.046, "beta": 105.28}, "sites": [["V", "2a", 0, 0, 0], ["Rh", "4i", 0.2746, 0, 0.3641], ["Ir", "4i", 0.0906, 0, 0.4483], ["Ir", "4i", 0.1805, 0, 0.9111], ["Ir", "4i", 0.3668, 0, 0.8219], ["Ir", "4i", 0.4563, 0, 0.268]], "relaxed_in": "r²SCAN", "starting_structure": "a calculated one from the Alexandria database"}, "ground_state": {"method": "r²SCAN", "program": "our DFT code", "energy_above_hull_meV_per_atom": 22, "magnetic_order": "none"}, "notes_on_the_results": {"notes": ["Within 1.5 eV of the Fermi level the density of states, per eV and atom and averaged over about 0.1 eV, is highest (1.27) at −1.45 eV. Within 1.5 eV of the Fermi level it is lowest (0.82) at +0.20 eV."]}, "run_times": {"this_property": ["Our DFT code, r²SCAN single point with density of states (11 atoms, 600 k-points, 3,564-point k-mesh for the density of states): 87 s on 16 vCPUs (AMD EPYC)."]}}